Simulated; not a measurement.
{"formula": "CaRhIn2", "space_group": "Cmcm", "property": "optical response and colour of a metal", "method": {"name": "r²SCAN", "program": "dft", "known_error": "In our tests on 21 metals, its reflectance near 633 nm missed the measured one by 4 percentage points in the median, but by 19 to 28 in copper, TiN and AuAl₂, and in an earlier test by 38 in VN."}, "notes": ["The spectrum is that of independent particles, without local fields or spin–orbit coupling. The free electrons' damping isn't calculated, but taken as 0.1 eV. The transitions between bands are smeared by 0.1 eV, and their lifetimes, which would smooth peaks and dips, are left out.", "A reflectance is a flat surface's at normal incidence, and the colour is that of its mirror reflection in daylight. They and ε are means over polarisations. The film is free-standing and has that mean ε, and the sunlight is AM1.5G. The sphere is far smaller than the wavelength, and a value for a range is a mean over photon energy. The dip is the lowest clear local minimum from 390 to 750 nm, and its place is only rough.", "The lowest plasmon is taken as the first energy at which ε₁ rises through zero with an ε₂ under 2, or under 5 if that zero is sharp. The strongest peak of energy loss can lie far higher. Over 8 eV ε₁ often grazes zero, so the plasmon can be many eV wide, and another zero could have counted. Its energy hasn't been tested against measurement."], "structure": {"cell": {"a": 4.357, "b": 10.37, "c": 7.864}, "sites": [["Ca", "4c", 0, 0.0635, 0.25], ["Rh", "4c", 0, 0.7838, 0.25], ["In", "8f", 0, 0.351, 0.0527]], "relaxed_in": "r²SCAN", "starting_structure": "a calculated one from the Alexandria database"}, "values": {"unscreened_plasma_energy_of_free_electrons_eV": 4.74, "least_unscreened_plasma_energy_over_polarisations_eV": 3.4, "polarisation_of_plasmon_and_onset": "along c", "lowest_plasmon_eV": 12.08, "interband_onset_eV": null, "reflectance_percent": {"450 nm": 45, "550 nm": 48, "633 nm": 56, "650 nm": 57}, "permittivity_at_633_nm": {"ε1": -4.1, "ε2": 11}, "dip_in_reflectance": {"wavelength_nm": 440, "reflectance_percent": 45}, "interband_ε2": {"0.5 eV": 42, "0.75 eV": 32, "1 eV": 29, "1.25 eV": 29, "1.5 eV": 18, "2 eV": 11, "3 eV": 11, "5 eV": 5.8}, "plasmonic_quality_−ε1/ε2_at_633_nm": 0.36, "colour_CIELAB": {"L*": 76, "a*": 3, "b*": 4, "C*": 5}, "sunlight_absorbed_by_an_opaque_piece_percent": 39, "daylight_through_a_10_nm_film_percent": 36, "width_of_hyperbolic_range_eV": 0.0, "absorption_of_a_small_sphere_in_water_um2_per_um3": {"400 to 700 nm": 22, "700 to 1350 nm": 5.6}, "mean_interband_ε2_from_800_to_2500_nm": 29}, "ground_state": {"method": "r²SCAN", "program": "dft", "energy_above_hull_meV_per_atom": 0, "magnetic_order": "none"}, "notes_on_the_results": {"notes": ["The free electrons' plasma energy is 4.74 eV (5.2 along a, 3.4 along b and 5.4 along c). The plasmon is given for light polarised along c, where the crystal conducts best. That polarisation's ε₁ first rises through zero at 2.57 eV, but with an ε₂ of 6.6 that is too damped to count as a plasmon. The lowest zero that is sharp, or has little loss, is the plasmon at 12.08 eV.", "For light polarised along c, the ε₂ of the transitions between bands is already over 1 at 0.3 eV, the lowest energy that is looked at, so no onset is given. A clear window, in which it stays under 1 just above the plasmon, is looked for only where the plasmon lies under 5 eV.", "At 633 nm, by axis, ε is −9.2 + 12i along a, 3.1 + 14i along b and −6.2 + 8.5i along c. Depending on the polarisation, it reflects 65% along a, 45% along b and 59% along c, a contrast of 20 points.", "The absorption of a small sphere of it in water has no strong, clear peak between 0.5 and 5 eV, but rises to 75 μm² per μm³ by 5 eV. The sphere's plasmon needs ε₁ near −3.5 and a small ε₂.", "From 1.68 eV to 3.45 eV, ε₁ is negative for one polarisation and positive for another, and that is the widest of several such stretches. But to count as hyperbolic it has to be larger in size than ε₂ in both, and no such range is 0.05 eV wide. Within that stretch it comes nearest at 3.12 eV, where ε is −1.5 + 8.2i along a, −6.1 + 14i along b and 4.7 + 11i along c."]}, "run_times": {"this_property": ["r²SCAN single point with independent-particle optics (8 atoms, 400 k-points, 71 empty bands): 31 min on 4 vCPUs (AMD EPYC)."]}}